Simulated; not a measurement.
{"formula": "PrRu4Sb12", "space_group": "Im-3", "property": "orbital make-up of the electronic states", "method": {"name": "r²SCAN, with Löwdin's projections of the states", "program": "our DFT code", "known_error": "In our tests on 61 crystals, our DFT code and VASP agreed within 0.05 eV on a centre and 1 point on a share nine times in ten, but another choice of orbitals often changes a share by 10 to 60% of itself, and typically moves a centre by 0.1 eV, or by 0.3 for an early metal's d and 0.7 for a metal's p."}, "notes": ["Our DFT code projects the states on free atoms' orbitals, made orthogonal by Löwdin's method, and our own script averages over energy, so counts and shares are approximate.", "A shell's centre is the mean energy of the middle 80% of its filled states, over all its element's atoms, and its marks are the means around their 10% and 90% points. Its count includes its share of the bonds, so a formally empty shell has one too.", "Energies are from the Fermi level, and states are counted down to −12 eV, or −17 for Pr 5d, Sb 5s and Sb 5p. A shell may have gaps between its marks, so its centre is a mean and needn't be a level. Weight in a distant band can pull a mark far out, and the centre too.", "Densities of states are of both spins, and are converged to about 5%, except beside narrow peaks and in dips. Those at the Fermi level are averaged over about 0.1 eV, so beside a steep edge they take in its tail.", "The rest of the states lies in shells that aren't named, such as most elements' outer s, or in no orbital, as between the atoms. Most metals' empty p shells aren't projected on, so their neighbours' counts and shares take in part of that weight.", "The d shell of Pr is wide enough to take in part of the neighbours' states, so its weight in the filled states and at the Fermi level can be too high.", "These states are calculated without spin–orbit coupling, which would split Sb 5p.", "The remaining notes are on the crystal's structure and ground state.", "Pr is calculated as trivalent, with its 4f electrons held in the core, so their moment and levels are left out. Its PAW file is pslibrary's, regenerated with an added f projector that was set by agreement with VASP.", "The ground state's values with spin–orbit coupling are our DFT code's without it, plus the changes that VASP finds in r²SCAN, since our DFT code can't add it with our PAW files that hold 4f electrons in the core."], "values": {"filled_shells": {"Pr 5d": {"electrons_per_atom": 2.1, "centre_eV": -2.62, "lower_mark_eV": null, "upper_mark_eV": -0.6}, "Ru 4d": {"electrons_per_atom": 7.6, "centre_eV": -1.89, "lower_mark_eV": -4.4, "upper_mark_eV": -0.5}, "Sb 5s": {"electrons_per_atom": 1.6, "centre_eV": -9.08, "lower_mark_eV": -11.2, "upper_mark_eV": -4.9}, "Sb 5p": {"electrons_per_atom": 3.2, "centre_eV": -2.81, "lower_mark_eV": -6.5, "upper_mark_eV": -0.5}}, "states_at_the_fermi_level_per_eV_per_atom": 0.49, "mean_states_per_eV_per_atom_in_ranges_from_the_fermi_level": {"−1.5 to 0 eV": 1.04, "−0.3 to 0 eV": 0.72, "0 to 0.3 eV": 0.18, "0 to 1.5 eV": 0.19}, "shares_at_the_fermi_level_percent": {"Sb 5p": 66, "Ru 4d": 25, "Pr 5d": 2, "Sb 5s": 2, "the rest": 5}, "states_at_the_fermi_level_per_eV_per_atom_of_its_element": {"Pr 5d": 0.18, "Ru 4d": 0.53, "Sb 5s": 0.012, "Sb 5p": 0.46}}, "structure": {"cell": {"a": 9.334}, "sites": [["Pr", "2a", 0, 0, 0], ["Ru", "8c", 0.25, 0.25, 0.25], ["Sb", "24g", 0, 0.1579, 0.341]], "relaxed_in": "r²SCAN", "starting_structure": "a calculated one from the Open Quantum Materials Database"}, "ground_state": {"method": "r²SCAN", "program": "our DFT code", "energy_above_hull_meV_per_atom": 0, "magnetic_order_without_4f_moments": "none"}, "notes_on_the_results": {"notes": ["Part of Pr 5d lies far down, among the s bands, which pull its lower mark down to −8.2 eV, so that isn't given as a value.", "Within 1.5 eV of the Fermi level the density of states, per eV and atom and averaged over about 0.1 eV, is highest (1.41) at −1.15 eV. Unaveraged, it is under 0.002, as in a gap or a very light band, from about +0.73 to +0.98 eV."]}, "run_times": {"this_property": ["Our DFT code, r²SCAN single point with density of states (17 atoms, 6×6×6 k-mesh, 10×10×10 k-mesh for the density of states): 32 s on 16 vCPUs (AMD EPYC)."]}}